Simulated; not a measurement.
{"molecule": "TeCl(NCO)", "what": "The cross section and rate for the ionisation of chloro(isocyanato)tellurium by electrons, with its polarisability, in the gas", "formula": "CClNOTe", "ligands": {"NCO": "isocyanato"}, "about": "Each species is calculated as one molecule in vacuum, in its lowest form found. Molecules are chosen to fill series, and some have never been made.", "series": ["The ions of MCl(NCO), in the gas", "The ions of Te(NCO)X, in the gas", "The ions of TeClX, in the gas", "The ions of TeCl₂₋ₙ(NCO)ₙ, in the gas"], "method": {"structure": "The lowest form found of the neutral, a singlet, from starts that the learned potential OrbMol-v2 proposed. It was relaxed in ωB97X-D3(BJ), in PySCF.", "cross_section": "The binary-encounter-Bethe (BEB) model of Kim and Rudd (Phys. Rev. A 50, 3954), a formula with no fitted constant, on the binding and kinetic energies of Hartree–Fock orbitals from PySCF 2.15.1. Those are in def2-TZVP. The level with the largest share (93%) of the orbital that ωB97X-D3(BJ)'s ion lacks is moved to ωB97M-V's vertical ionisation energy, as is any that lies above that, and the others keep Hartree–Fock's energies, which are often too deep. The rates depend strongly on those levels, so they're rougher than the peak. It's the total over all the ions that a collision gives, but leaves out excitation followed by autoionisation. Orbitals of like energies are listed together. Atoms beyond Ne have that basis uncontracted, and SBKJC core potentials, after Huo and Kim (Chem. Phys. Lett. 319, 576). Ionisation from those cores is left out.", "on_G₀W₀'s_levels": "The same sum, on ωB97X-D3(BJ)'s orbitals in that basis, with their binding energies from PySCF's G₀W₀ (density-fitted, by analytic continuation), and with no level moved. Each estimates a band of the photoelectron spectrum, without spin–orbit coupling, though beyond about 20 eV a real band often breaks up into satellites. Levels that DFT puts deeper than 40 eV only keep DFT's energies, and are marked so. A level's make-up is Löwdin's, in the free atoms' orbitals.", "dipole_and_polarisability": "ωB97M-V without its VV10 term, in PySCF, with all electrons in x2c-TZVPPall and diffuse functions. The polarisability is the electronic part alone, from the dipole in small static fields."}, "checks_against_measurements": ["On 13 measured peak cross sections of main-group molecules (etchants, CO2 and halides of Si, Ga, Ge and Sn), BEB on Hartree–Fock's levels is off by a mean of 1.54 Å² (20.6%), and it misses the limits that were set beforehand (20% in values, 50% in their differences, and 85% of those with the right sign). Its mean signed error is -9.8%, and its largest is 3.71 Å². Its differences between related molecules are 38% off, and 10 of the 11 that are clearly not zero have the right sign. On those 13, BEB on G₀W₀'s levels is off by 22.7%, and misses the limits too. On 7 more (alcohols, oxides of nitrogen and C2H2), which are too few to judge, the two are off by 12.5% and 20.6%, or 16.1% and 19.5% with a rough value for SiMe4.", "The rates, and the cross sections away from the peak, aren't checked.", "On 240 measured photoelectron bands up to 20 eV, of 50 small closed-shell molecules with no metal (matched in order), G₀W₀ is off by a mean of 0.24 eV (1.6%) and at most 1.0 eV, which passes the limit of 3% that was set beforehand. On 58 measured first bands of closed shells, many with heavy atoms, G₀W₀ is off by a mean of 0.15 eV (1.3%) and at most 0.5 eV, which passes the limit of 3% that was set beforehand. Radicals' aren't checked.", "On 16 measured polarisabilities (of hydrides, halides, three metallocenes and OsO4), ωB97M-V is off by a mean of 0.31 Å³ (3.6%), which passes the limit of 6% that was set beforehand, as do its trends. It had no case like this one, so this counts as unchecked."], "vertical_ionisation_energy_eV": {"ωB97M-V": 8.79, "PBE0-D3(BJ)": 8.67, "r²SCAN-D4": 8.53, "B2GP-PLYP-D3(BJ)": 8.7, "CCSD(T)": 8.78}, "Hartree–Fock_orbitals_[binding_eV,kinetic_eV,electrons]": [[8.9, 19.8, 2, "moved to the ionisation energy"], [12.6, 39.0, 2], [12.8, 41.4, 2], [13.3, 29.6, 2], [14.0, 25.7, 4], [17.8, 38.3, 2], [18.0, 44.8, 4], [20.2, 68.5, 2], [23.7, 25.3, 2], [30.3, 14.3, 2], [34.4, 56.7, 2], [40.2, 75.2, 2], [310.5, 435.9, 2], [424.5, 601.9, 2], [561.1, 794.4, 2]], "BEB_cross_section_Å²": {"10 eV": 0.29, "12 eV": 0.761, "15 eV": 1.89, "20 eV": 4.26, "30 eV": 7.78, "50 eV": 10.7, "70 eV": 11.3, "100 eV": 11.0, "200 eV": 8.73, "500 eV": 5.13, "1000 eV": 3.11}, "its_peak": {"eV": 74, "Å²": 11.3}, "BEB_rate_coefficient_for_Maxwellian_electrons_m³_per_s": {"kT = 2 eV": {"value": 4.1e-16, "with_the_methods'_highest_and_lowest_ionisation_energies": [4.1e-16, 4.7e-16]}, "kT = 3 eV": {"value": 2.8e-15, "with_the_methods'_highest_and_lowest_ionisation_energies": [2.8e-15, 3.1e-15]}, "kT = 5 eV": {"value": 1.6e-14, "with_the_methods'_highest_and_lowest_ionisation_energies": [1.6e-14, 1.7e-14]}, "kT = 10 eV": {"value": 8e-14, "with_the_methods'_highest_and_lowest_ionisation_energies": [8e-14, 8.2e-14]}}, "on_G₀W₀'s_levels": {"G₀W₀_levels_[binding_eV,kinetic_eV,electrons,make-up]": [[8.7, 22.4, 2, "74% Te 5p"], [11.8, 44.2, 4, "42% N 2p, 28% Cl 3p"], [12.5, 30.8, 2, "66% Cl 3p"], [12.9, 24.5, 2, "64% Cl 3p, 21% Te 5p"], [13.3, 24.1, 2, "47% Cl 3p, 29% Te 5p"], [16.1, 45.6, 4, "34% O 2p, 30% C 2p"], [16.3, 40.1, 2, "23% O 2p, 20% N 2p"], [17.7, 67.1, 2, "55% O 2p, 20% O 2s"], [21.2, 22.8, 2, "50% Te 5s, 26% N 2p"], [25.8, 15.1, 2, "79% Cl 3s"], [29.2, 56.9, 2, "45% N 2s, 26% C 2p"], [34.2, 76.4, 2, "55% O 2s"], [283.6, 435.2, 2, "99% C 1s", "DFT's"], [393.2, 601.3, 2, "100% N 1s", "DFT's"], [524.5, 793.7, 2, "100% O 1s", "DFT's"]], "BEB_cross_section_Å²": {"10 eV": 0.308, "12 eV": 0.798, "15 eV": 2.3, "20 eV": 5.09, "30 eV": 9.0, "50 eV": 12.1, "70 eV": 12.7, "100 eV": 12.3, "200 eV": 9.7, "500 eV": 5.66, "1000 eV": 3.43}, "its_peak": {"eV": 72, "Å²": 12.7}, "BEB_rate_coefficient_for_Maxwellian_electrons_m³_per_s": {"kT = 2 eV": 4.7e-16, "kT = 3 eV": 3.3e-15, "kT = 5 eV": 1.9e-14, "kT = 10 eV": 9.3e-14}, "agreement": "Its first level, at 8.67 eV, is 1% below ωB97M-V's vertical ionisation energy without its spin–orbit shift. Its peak is 13% above that on Hartree–Fock's levels, and its rate at kT = 3 eV is 17% above theirs."}, "in_ωB97M-V": {"dipole_moment_D": 2.73, "mean_polarisability_Å³": 10.9}, "atoms_in_ωB97X-D3(BJ)_Å": "Te 0.000 0.000 0.000; Cl 0.979 -2.039 0.486; O 1.789 -1.287 -3.314; C 1.259 -0.569 -2.567; N 0.724 0.238 -1.842", "run_times": ["ωB97X-D3(BJ) relaxations of a neutral species, with its vibrations, and its single points in four functionals and with spin–orbit coupling, and its ions at that structure, its Hartree–Fock orbitals and its dipole in small fields, in PySCF (5 atoms): 520 s on 4 vCPUs (AMD EPYC).", "ωB97X-D3(BJ) single points of a neutral and its cation, with the neutral's Hartree–Fock orbitals and G0W0 levels, in PySCF (5 atoms): 35 s on 4 vCPUs (Intel Xeon)."]}